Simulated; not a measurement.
{"formula": "GeSi3", "space_group": "P-4m2", "property": "a dopant's or impurity's charge states, levels and formation energy", "of": {"defect": "interstitial Li"}, "series": ["Guests between the atoms in GeSi3 (P-4m2)", "Li between the atoms in different crystals"], "results": {"r²SCAN": {"method": {"name": "r²SCAN supercell at one k-point, searched from several starting structures in PBEsol, corrected for its size, and set against HSE06's band edges, with the energies of the states that are stable or nearly so from a larger supercell of 96 atoms at four k-points", "program": "VASP 6.6.1 for the supercells and the alignment of the band edges, and our DFT code for the host's permittivities, gap in HSE06 and competing phases, with our own scripts for the search, the relaxations and the size correction", "known_error": "As it's run here, against 10 measured levels of interstitials (all in Si or Ge), this method was 0.08 eV off on average, or 7% of the gap (18% at worst), where guessing mid-gap is 27% off. Any that it didn't find in the gap (2) count as at its edge. That passed our mark. For impurities of all sorts it missed our pass mark in Ge, since it lacked over a fifth of the levels and it often mistook the change from one guest to another: 29 levels were 24% of the gap off on average, and mostly too high. The tests of the method as it's run here weren't blind: the calculation, and our rules for which values count, were refined after results on those cases had been seen, though nothing was fitted to them. Formation energies were checked only for 8 interstitial 3d metals in Si, and were 0.43 eV (16%) from measured ones on average, and mostly too low.", "formation_energies": "They are VASP's, all lowered by 0.01 eV, which is our DFT code's difference from it on single points at a charge of +1, each with its own elements. That is because VASP's PAW files here are lighter."}, "values": {"host_band_gap_in_HSE06_eV": 0.92, "stable_charges": [1, 0], "transition_levels": [{"charges": "+1/0", "rests_on": "a hydrogen-like model with r²SCAN's band mass", "above_valence_band_eV": 0.9, "below_conduction_band_eV": 0.03, "kind": "shallow donor"}], "formation_energy_with_fermi_level_at_valence_band_top_eV": {"+1": 0.04, "0": 0.93}, "formation_energy_with_fermi_level_in_mid_gap_eV": 0.5, "growth_for_these_energies": {"favours_the_defect": "most", "chemical_potentials_from_elements_at_0_K_eV": {"Li": -0.6}, "in_equilibrium_with": ["the phases into which the crystal would decompose, in its place", "elemental Ge", "solid LiGe from the Materials Project"]}}, "bader_charges": {"method": "Bader's partition of r²SCAN's density in our DFT code, on VASP's structures and spins, in units of e. They are usually much smaller than formal charges.", "doubt": "For this defect, or for many in silicon, our DFT code warned of the partition, or left some electrons in basins without a nucleus. So all these charges may be far off.", "by_the_cell's_charge": {"+1": {"guest": 0.86, "nearest_neighbours": [{"element": "Ge", "count": 4, "mean_charge": -0.41, "in_the_perfect_crystal": -0.37}, {"element": "Si", "count": 6, "mean_charge": -0.08, "in_the_perfect_crystal": 0.12}]}}}, "second_code": {"method": "Our DFT code repeated the stable states in r²SCAN as single points on VASP's structures and spins, with its own PAW files and its own energies of the elements. It then searched each for a lower electronic state, with the spin free and the atoms held. The structures, the band edges, any change in a larger supercell and any hydrogen-like estimate are taken from the first calculation, so those aren't checked.", "formation_energy_from_the_elements_in_mid_gap": {"VASP_eV": -0.1, "dft_eV": -0.1}, "search_by_charge": {"+1": "It found no state more than 0.05 eV lower."}}}, "HSE06": {"method": {"name": "HSE06 supercell at one k-point, with the atoms relaxed from where r²SCAN left them after a search in PBEsol, and corrected for its size, with r²SCAN's changes of energy in a larger supercell of 96 atoms at four k-points", "program": "Our DFT code, after the semilocal runs in VASP 6.6.1, with our own scripts for the search, the relaxations and the size correction", "known_error": "As it's run here, against 9 measured levels of interstitials (all in Si or Ge), this method was 0.13 eV off on average, or 12% of the gap (28% at worst), where guessing mid-gap is 26% off. Any that it didn't find in the gap (2) count as at its edge. That missed our pass mark, since it lacked over a fifth of the levels. It gave no value for 1 more. For impurities of all sorts it missed our pass mark in Ge, since it lacked over a fifth of the levels and it often mistook the change from one guest to another: 30 levels were 24% of the gap off on average, and mostly too high. The tests of the method as it's run here weren't blind: the calculation, and our rules for which values count, were refined after results on those cases had been seen, though nothing was fitted to them."}, "values": {"host_band_gap_eV": 0.91, "stable_charges": [1, 0], "transition_levels": [{"charges": "+1/0", "rests_on": "a hydrogen-like model with r²SCAN's band mass", "above_valence_band_eV": 0.88, "below_conduction_band_eV": 0.03, "kind": "shallow donor"}]}}, "DD-RSH-CAM": {"method": {"name": "DD-RSH-CAM supercell at one k-point, with the atoms relaxed from where r²SCAN left them after a search in PBEsol, and corrected for its size, with r²SCAN's changes of energy in a larger supercell of 96 atoms at four k-points", "program": "Our DFT code, after the semilocal runs in VASP 6.6.1, with our own scripts for the search, the relaxations and the size correction", "known_error": "As it's run here, against 9 measured levels of interstitials (all in Si or Ge), this method was 0.23 eV off on average, or 20% of the gap (54% at worst), and mostly too high, where guessing mid-gap is 26% off. Any that it didn't find in the gap (2) count as at its edge. That missed our pass mark, since it lacked over a fifth of the levels. It gave no value for 1 more. For impurities of all sorts it missed our pass mark in Ge, since it lacked over a fifth of the levels and it often mistook the change from one guest to another: 30 levels were 23% of the gap off on average, and mostly too high. The tests of the method as it's run here weren't blind: the calculation, and our rules for which values count, were refined after results on those cases had been seen, though nothing was fitted to them."}, "values": {"host_band_gap_eV": 0.86, "stable_charges": [1, 0], "transition_levels": [{"charges": "+1/0", "rests_on": "a hydrogen-like model with r²SCAN's band mass", "above_valence_band_eV": 0.83, "below_conduction_band_eV": 0.03, "kind": "shallow donor"}]}}}, "agreement": "The functionals r²SCAN, HSE06 and DD-RSH-CAM agree that this defect can turn positive (a donor level), and that it is stable at a charge of +1 and 0. A level counts here however deep it is, and needn't dope the crystal. The one level that can be compared is (+1/0): r²SCAN, HSE06 and DD-RSH-CAM make it shallow by the same hydrogen-like model, and differ by 1% of the gap. These results aren't independent: the hybrids start from r²SCAN's structures and spins, or from each other's, and try no other charge, and r²SCAN takes HSE06's band edges.", "formation_energy_from_the_elements_in_mid_gap": {"about": "The guest comes from its element at 0 K, and any atom that it replaces returns to its own, so no compound limits their chemical potentials. The Fermi level is in the middle of HSE06's gap, and each method has its own lowest charge there. The elements have r²SCAN's structures and magnetic orders in each method, but for weak moments and moves worth under 0.05 eV, and any change that r²SCAN found in a larger supercell is added in each. Unless it's noted otherwise, the r²SCAN and rev-vdW-DF2 values are VASP's, shifted by our DFT code's difference from it on single points in r²SCAN. The HSE06 value comes from the same code and supercells as its levels, with no dispersion forces. The rev-vdW-DF2 value comes from single points in VASP on r²SCAN's structures and spins, at each charge within 0.5 eV of the lowest in r²SCAN. HSE06's and rev-vdW-DF2's formation energies haven't been checked against measurements.", "r²SCAN": {"program": "VASP, shifted towards our DFT code", "charge": 1, "energy_eV": -0.1}, "HSE06": {"program": "our DFT code", "charge": 1, "energy_eV": -0.09, "by_charge_with_fermi_level_at_valence_band_top_eV": {"+1": -0.54}}, "rev-vdW-DF2": {"program": "VASP, shifted towards our DFT code", "charge": 1, "energy_eV": -0.07}, "agreement": {"on_the_sign": "too near zero to tell", "spread_eV": 0.03}}, "explaining_quantities": {"about": "These are for the first supercell, and the charges that came out stable, except those whose energy is only an estimate. Each functional relaxes from the last one's structure, and stops once it's predicted to gain under 8 meV more (16 in r²SCAN, after its first step), so distances may be a few hundredths of an Å off its own minimum, or still the last one's. One k-point can split bonds that should be equal, by as much as 6% for a soft centre in a narrow gap, and so a splitting of that size doesn't show a real distortion. A guest's move off its site may be false too. Orbitals are Kohn–Sham ones at the supercell's one k-point, which misses the band edges, and count from that functional's own valence-band top with no correction for the cell's charge, so they aren't transition levels. The nearest atoms needn't all be bonded.", "host_band_edges_on_r²SCAN's_structure_with_the_mean_potentials_aligned": {"r²SCAN": {"valence_band_top_eV": 0.0, "conduction_band_bottom_eV": 0.57}, "HSE06": {"valence_band_top_eV": -0.23, "conduction_band_bottom_eV": 0.69}}, "host_static_permittivity_in_r²SCAN_principal_values": [12.4, 12.4, 12.4], "r²SCAN": {"moments_and_shares": "within VASP's atomic spheres", "by_charge": {"+1": {"no_atom_moved_in_this_functional": true, "nearest_atoms_Å": {"Si": [2.47, 2.48, 2.48, 2.49, 2.75, 2.78], "Ge": [2.75, 2.76, 2.76, 2.77]}, "largest_move_of_a_host_atom_Å": 0.08, "the_cell's_moment_μB": 0, "highest_filled_orbital": {"eV": -0.29, "percent_on_the_guest": 0}, "lowest_empty_orbital": {"eV": 1.06, "percent_on_the_guest": 0}}}}, "HSE06": {"moments_and_shares": "Hirshfeld's and Voronoi's, in our DFT code", "by_charge": {"+1": {"no_atom_moved_in_this_functional": true, "nearest_atoms_Å": {"Si": [2.47, 2.48, 2.48, 2.49, 2.75, 2.78], "Ge": [2.75, 2.76, 2.76, 2.77]}, "largest_move_of_a_host_atom_Å": 0.08, "the_cell's_moment_μB": 0, "highest_filled_orbital": {"eV": -0.32, "percent_on_the_guest": 0}, "lowest_empty_orbital": {"eV": 1.43, "percent_on_the_guest": 2}}}}, "DD-RSH-CAM": {"moments_and_shares": "Hirshfeld's and Voronoi's, in our DFT code", "by_charge": {"+1": {"no_atom_moved_in_this_functional": true, "nearest_atoms_Å": {"Si": [2.47, 2.48, 2.48, 2.49, 2.75, 2.78], "Ge": [2.75, 2.76, 2.76, 2.77]}, "largest_move_of_a_host_atom_Å": 0.08, "the_cell's_moment_μB": 0, "highest_filled_orbital": {"eV": -0.31, "percent_on_the_guest": 0}, "lowest_empty_orbital": {"eV": 1.35, "percent_on_the_guest": 2}}}}}, "structure": {"host": {"relaxed_in": "r²SCAN", "relaxed_by": "our DFT code", "cell": {"a": 3.886, "c": 5.493}, "sites": [["Ge", "1a", 0, 0, 0], ["Si", "1c", 0.5, 0.5, 0.5], ["Si", "2g", 0, 0.5, 0.2549]], "starting_structure": "an ordered model of a disordered alloy, made by putting other elements into a structure from the Materials Project or the Crystallography Open Database and relaxing it with the learned potential PET-OMat"}, "defect_in_r²SCAN": {"supercell_vectors_Å": [[-3.886, -7.771, -5.493], [3.886, -7.771, 5.493], [-7.771, 3.886, 5.493]], "the_16_nearest_atoms_from_the_guest_by_charge_Å": {"+1": [["Si", -0.01, -2.0, -1.45], ["Si", -0.01, 2.01, -1.44], ["Si", 2.0, 0.01, 1.47], ["Si", -2.02, 0.01, 1.46], ["Ge", 1.95, -1.94, 0.01], ["Si", -0.01, 0.01, -2.75], ["Ge", -1.96, -1.95, 0.01], ["Ge", 1.95, 1.96, 0.01], ["Ge", -1.96, 1.96, 0.01], ["Si", -0.01, 0.01, 2.78], ["Si", 1.95, 0.01, -4.09], ["Si", -1.96, 0.01, -4.08], ["Si", 0.0, -1.94, 4.1], ["Si", 0.0, 1.96, 4.1], ["Si", 3.89, -1.92, -1.39], ["Si", 1.93, -3.88, 1.41]]}}}, "notes": {"on all the methods": ["Charges from +1 to −1 were calculated, in a supercell of 48 atoms whose images lie 10.3 Å apart. There, at one mean-value k-point, away from Γ, VASP relaxed 23 defect structures with PBEsol, and then, with r²SCAN, the best at each charge that the defect held. A relaxation stops, often at its first step in the second functional, once it is predicted to gain under 4 meV more in the first or 8 meV in the second (16 after its first step), and that gain is counted. One that runs out of steps may have up to 50 meV left. The size correction (after Kumagai and Oba) uses a static permittivity of 12.4. Of the structures in PBEsol, 12 began from random places, at a charge of +1. Where PBEsol left other forms near the best there, the lowest few were relaxed in r²SCAN too. That stage found no clearly lower state that is counted.", "At a charge of +1, it has 6 Si at 2.47 to 2.78 Å and 4 Ge at 2.75 to 2.77 Å.", "Only its likeliest places and some random ones were calculated, so a lower one may have been missed.", "A guest that takes a host atom's site, and leaves that atom between the others, can count as this defect too, but the search often misses such forms. The values aren't compared with those of the two as separate defects, which may cost less.", "Only the nearest neighbours are listed, so longer bonds may be left out.", "Every value leaves out spin–orbit coupling, which in r²SCAN narrows the host's gap by 0.04 eV (7%).", "The host was relaxed with its symmetry kept. On a coarser k-mesh that both codes took, VASP's gap with the supercell's PAW files differs from our DFT code's in HSE06 by +0.010 eV (+1.1%), and in DD-RSH-CAM by +0.031 eV (+3.5%).", "DD-RSH-CAM's share of exact exchange comes from the electronic permittivity in r²SCAN, and wasn't made self-consistent. Fitted to the screening in the random-phase approximation on r²SCAN's bands, its inverse range is 1.23 Å⁻¹.", "The search can still miss a lower structure. In 91 settled defects of a random sample, twelve further random starting structures at each charge that they held lowered the least energy at some Fermi level by over 0.1 eV in 11, in r²SCAN's first supercell. The median of those falls was 0.4 eV (17% of the gap), and the largest 1.9 eV. Counting unstable charges too, 27 of 424 states fell by over 0.1 eV. This record's values include no such further random structures.", "To scale any error here, 0.1 eV is 11% of this crystal's gap in HSE06. The tests and other runs of ours that the methods' notes cite mostly used earlier builds of the programs."], "on r²SCAN": ["Aligned by the mean electrostatic potential, HSE06's valence-band top lies 0.23 eV below r²SCAN's, and its conduction-band bottom 0.12 eV above r²SCAN's, whose gap is 0.57 eV with the supercell's settings. Unless it is said below, a deep level stays put while those edges move, so its depth changes by that edge's shift.", "With r²SCAN, VASP also relaxed the states that are stable or nearly so in a larger supercell, of 96 atoms whose images lie 13.5 Å apart, and corrected them likewise. That changed their energies by −0.02 eV at +1. In that cell they and the perfect crystal were last relaxed with four k-points in place of one, which by itself changed their energies by up to 0.01 eV. The results include those changes, while the structures are the first cell's. Any other charge takes the change of the nearest one that was repeated. Counting from the valence-band top, the first cell alone gave (+1/0) shallow, about 0.029 eV from the conduction-band bottom by a hydrogen-like model.", "The level (+1/0) is shallow: no deeper state of its electron was found by a search that began in PBEsol, and a hydrogen-like model with a calculated band mass of 0.33 free-electron masses binds it by roughly 0.029 eV.", "These energies put the crystal 8 meV per atom above its competing phases of other formulas, which is within the functional's error, so it is taken as level with them, which narrows the chemical potentials' range or fixes them. From its element at 0 K, whatever else that would form, it costs 0.61 eV less.", "The chemical potentials rest on energies at 0 K in r²SCAN, by our DFT code, of the elements, the host and any competing phases, each relaxed within its symmetry and searched for lower magnetic states in small cells. Those phases were picked from lists of known and predicted crystals by earlier calculations and learned potentials' estimates, so one may have been missed. Unmeasured cells that seem to be only the host with a little of the guest weren't counted."], "on HSE06": ["Our DFT code then relaxed the perfect cell and two of the defect's structures in HSE06, on the same lattice. The perfect cell's atoms hardly moved. The valence-band top and the gap of 0.91 eV are HSE06's by our DFT code for the crystal's own cell, whose atoms were relaxed likewise, but on a k-mesh and with its symmetry kept. That narrowed the gap by 0.01 eV.", "At each structure's end our DFT code searched for a lower electronic state, with the net spin free. The atoms were held in that search, so it can miss a state that is lower only once they have moved. For the states that count it found none more than 0.03 eV lower.", "With r²SCAN, VASP also relaxed the states that are stable or nearly so in a larger supercell, of 96 atoms whose images lie 13.5 Å apart, and corrected them likewise. That changed their energies by −0.02 eV at +1. In that cell they and the perfect crystal were last relaxed with four k-points in place of one, which by itself changed their energies by up to 0.01 eV. HSE06 wasn't run in that cell, and its energies at those charges are given the same changes. Any other charge takes the change of the nearest one that was repeated.", "As the Fermi level rises through the gap, the defect's charge goes from +1 to 0. (+1/0) is shallow: no deeper state of its electron was found, and a hydrogen-like model with a calculated band mass of 0.33 free-electron masses binds it by roughly 0.029 eV. No negative state was found to be stable in the gap.", "Counting from the valence-band top, the study from r²SCAN's energies, in HSE06's gap of 0.92 eV on r²SCAN's structure, has (+1/0) shallow, about 0.029 eV from the conduction-band bottom by a hydrogen-like model.", "In HSE06 some of the charge is in a band at a charge of 0, so that state is left out.", "The defect's own relaxation in HSE06 gained 0.00 eV at +1.", "These further numbers aren't settled. A state at a charge of 0 isn't counted, since some of the charge is in a band. If it is counted, then by HSE06's own states, at +1 and 0, (+1/0) lies 0.26 eV inside the conduction band. The energy of so spread an electron depends on the cell. At its one k-point, the perfect crystal's lowest empty level lies 0.60 eV above the conduction-band bottom, and the electron gains up to 0.13 eV by exchange with itself.", "A shallow level's depth isn't the hybrid's own, since the model takes the mass and permittivity that the study in r²SCAN used."], "on DD-RSH-CAM": ["Our DFT code then relaxed the perfect cell and two of the defect's structures in DD-RSH-CAM, on the same lattice. The perfect cell's atoms hardly moved. The valence-band top and the gap of 0.86 eV are DD-RSH-CAM's by our DFT code for the crystal's own cell, whose atoms were relaxed likewise, but on a k-mesh and with its symmetry kept. That narrowed the gap by 0.03 eV. DD-RSH-CAM's share of exact exchange falls from 100% at short range to 8% at long range, which is the inverse of the crystal's electronic permittivity, and is half way between at 0.4 Å.", "At each structure's end our DFT code searched for a lower electronic state, with the net spin free. The atoms were held in that search, so it can miss a state that is lower only once they have moved. For the states that count it found none more than 0.03 eV lower.", "With r²SCAN, VASP also relaxed the states that are stable or nearly so in a larger supercell, of 96 atoms whose images lie 13.5 Å apart, and corrected them likewise. That changed their energies by −0.02 eV at +1. In that cell they and the perfect crystal were last relaxed with four k-points in place of one, which by itself changed their energies by up to 0.01 eV. DD-RSH-CAM wasn't run in that cell, and its energies at those charges are given the same changes. Any other charge takes the change of the nearest one that was repeated.", "As the Fermi level rises through the gap, the defect's charge goes from +1 to 0. (+1/0) is shallow: no deeper state of its electron was found, and a hydrogen-like model with a calculated band mass of 0.33 free-electron masses binds it by roughly 0.029 eV. No negative state was found to be stable in the gap.", "Counting from the valence-band top, the study from r²SCAN's energies, in HSE06's gap of 0.9 eV, has (+1/0) shallow, about 0.029 eV from the conduction-band bottom by a hydrogen-like model.", "In DD-RSH-CAM some of the charge is in a band at a charge of 0, so that state is left out.", "The defect's own relaxation in DD-RSH-CAM gained 0.00 eV at +1.", "These further numbers aren't settled. A state at a charge of 0 isn't counted, since some of the charge is in a band. If it is counted, then by DD-RSH-CAM's own states, at +1 and 0, (+1/0) lies 0.19 eV inside the conduction band. The energy of so spread an electron depends on the cell. At its one k-point, the perfect crystal's lowest empty level lies 0.57 eV above the conduction-band bottom, and the electron gains up to 0.16 eV by exchange with itself.", "A shallow level's depth isn't the hybrid's own, since the model takes the mass and permittivity that the study in r²SCAN used."]}, "run_times": ["HSE06 single point, with a search for lower states, in our DFT code (48 atoms): 77 s on 8 vCPUs (AMD EPYC).", "HSE06 relaxation, with a search for lower states, in our DFT code, 3 runs (48 to 49 atoms): 35 to 246 s each on 8 vCPUs (AMD EPYC, Intel Xeon).", "HSE06 band edges of the host in our DFT code (4 atoms): 4 s on 16 vCPUs (AMD EPYC).", "HSE06 relaxation of the host's own cell in our DFT code (4 atoms): 11 s on 8 vCPUs (Intel Xeon).", "HSE06 band edges of the host in our DFT code (4 atoms): 14 s on 8 vCPUs (Intel Xeon).", "DD-RSH-CAM single point, with a search for lower states, in our DFT code (48 atoms): 107 s on 8 vCPUs (Intel Xeon).", "DD-RSH-CAM relaxation, with a search for lower states, in our DFT code, 3 runs (48 to 49 atoms): 55 to 225 s each on 8 vCPUs (Intel Xeon).", "DD-RSH-CAM band edges of the host in our DFT code (4 atoms): 4 s on 16 vCPUs (AMD EPYC).", "DD-RSH-CAM relaxation of the host's own cell in our DFT code (4 atoms): 11 s on 8 vCPUs (AMD EPYC).", "DD-RSH-CAM band edges of the host in our DFT code (4 atoms): 12 s on 8 vCPUs (Intel Xeon).", "HSE06 single point of a reference in our DFT code (1 atoms): 7 s on 8 vCPUs (AMD EPYC).", "r²SCAN single point, with a search for lower states, in our DFT code, 2 runs (48 to 49 atoms): 55 to 75 s each on 8 vCPUs (Intel Xeon).", "r²SCAN single point of a reference in our DFT code (1 atoms): 4 s on 8 vCPUs (AMD EPYC)."]}